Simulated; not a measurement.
{"formula": "YbTcIrSi2", "space_group": "I-4m2", "property": "magnetic ground state among collinear orders", "method": {"name": "r²SCAN", "program": "dft", "known_error": "On compounds of Ce, Yb and the actinides in our tests, it told rightly whether a magnet has a net moment or is an antiferromagnet in 29 of 41, and gave moments to 30 of 43 that have no magnetic order. Its competing phases and elements may have used any of our builds. Put on one zero, their energies agreed within 0.13 meV per atom in nine of ten, but about one magnetic run in fifty ended in another state."}, "notes": ["The moments are spins alone, and a site's is that within a sphere whose radius is about 0.4 of its atom's shortest bond.", "The values with spin–orbit coupling rest on a further run, with no atom moved and the spins started along c. All the others leave it out.", "r²SCAN binds trivalent Yb too weakly, by about 0.6 eV for each Yb atom beyond its usual error, and divalent YbCl₂ by 0.4, in our tests against measurement. It also puts Yb's filled 4f levels too high, which narrows the gap of a compound of divalent Yb or closes it."], "caution": "Some of these results are doubtful; see the notes after them.", "values": {"magnetic_order": "antiferromagnetic", "kind_of_order_is_decided_in_this_method": false, "net_moment_μB_per_formula_unit": 0.0, "site_moments_μB": {"Yb": [0.3, -0.3]}, "with_spin_orbit": {"sizes_of_spin_moments_μB": {"Yb": 0.19}}, "without_it_on_the_same_k_points": {"sizes_of_spin_moments_μB": {"Yb": 0.3}}, "list_of_orders": [{"order": "the ground state's order (spins opposed in half of the Yb–Yb pairs at 4.18 Å and half at 5.64 Å)", "energy_meV_per_magnetic_atom": -1.4}, {"order": "parallel spins", "energy_meV_per_magnetic_atom": 0}, {"order": "spins opposed in all of the Yb–Yb pairs at 4.18 Å and half at 5.64 Å", "energy_meV_per_magnetic_atom": 1.2}, {"order": "spins opposed in none of the Yb–Yb pairs at 4.18 Å and all at 5.64 Å", "energy_meV_per_magnetic_atom": 1.9}]}, "structure": {"cell": {"a": 4.183, "c": 9.605}, "sites": [["Yb", "2a", 0, 0, 0], ["Tc", "2c", 0, 0.5, 0.25], ["Ir", "2d", 0, 0.5, 0.75], ["Si", "4e", 0, 0, 0.3694]], "relaxed_in": "r²SCAN", "starting_structure": "a calculated one from the Open Quantum Materials Database"}, "ground_state": {"method": "r²SCAN", "program": "dft", "energy_above_hull_meV_per_atom": 0}, "notes_on_the_results": {"notes": ["By their coarse meshes of k-points, the list's energies can be several meV off.", "The magnetic order is undecided, since the lowest states are too close to rank with confidence. The values are for one of them. Spins are opposed in half of the Yb–Yb pairs at 4.18 Å and in half at 5.64 Å. The spins form alternating (101) layers, 3.8 Å apart. DFT often gives a metal weak moments that the real one lacks, so this one's may not be real.", "This is the lowest state found from five collinear starts. The list's distances and energies, per Yb, are from rougher runs with fewer k-points, on the structure relaxed from parallel spins. With the two compared states relaxed and with the full k-points, this state lies 1.0 meV per Yb below parallel spins. The list leaves out the state without moments, which lies at +2.4.", "Spin–orbit coupling takes the ground state's density of states at the Fermi level from 1.06 to 1.62 per eV per atom. So large a change may come from a sharp peak, and is then unreliable."]}}